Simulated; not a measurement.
{"formula": "Ca6In5N", "space_group": "R-3c", "property": "relaxed structure and formation energy", "method": {"name": "r²SCAN", "program": "dft", "known_error": "On alloys and other crystals with few anions or none in our tests, it missed measured formation enthalpies by 0.05 eV per atom and volumes by 1.5% on average. Its competing phases and elements may have used any of our builds. Put on one zero, their energies agreed within 0.13 meV per atom in nine of ten, but about one magnetic run in fifty ended in another state."}, "notes": ["A learned potential took the relaxation's first steps, and DFT finished it. No distortion of lower symmetry was looked for, except any that an order of spins or orbitals brings, so the crystal may be unstable against one.", "The hull is built from a list of measured and predicted phases of these elements, in the same method. Most of those were relaxed by a learned potential and then loosely by DFT, which in a few left the potential's cell as it was.", "The states at the Fermi level are averaged over about 0.1 eV.", "A label such as In1 counts that element's sites, in the structure's order.", "The formation energy is relative to fcc Ca, tetragonal In and N₂ molecules.", "Our list of phases has no other structure of this formula, so none was compared."], "structure": {"cell": {"a": 7.516, "c": 40.639}, "sites": [["Ca", "36f", 0.0279, 0.4509, 0.2011], ["In", "12c", 0, 0, 0.1887], ["In", "18e", 0.7682, 0, 0.25], ["N", "6b", 0, 0, 0]], "relaxed_in": "r²SCAN", "before_relaxation": {"source": "a guess, made by putting other elements into another crystal's structure, and relaxing or resizing it with learned potentials", "space_group": "R-3c", "cell": {"a": 7.517, "c": 40.55}, "sites": [["Ca", "36f", 0.0284, 0.4516, 0.2008], ["In", "12c", 0, 0, 0.1892], ["In", "18e", 0.7645, 0, 0.25], ["N", "6b", 0, 0, 0]]}}, "values": {"formation_energy_eV_per_atom": -0.654, "energy_above_hull_meV_per_atom": 57, "cohesive_energy_eV_per_atom": 3.09, "band_gap_eV": 0.0, "states_at_fermi_level_per_eV_per_atom": 0.46, "unenhanced_sommerfeld_coefficient_mJ_per_K2_per_mol_of_atoms": 1.08, "density_g_per_cm3": 4.15, "volume_Å3_per_atom": 27.61, "magnetic_order": "none", "dimensions_of_bonding": 3, "is_polar": false, "nearest_neighbours_Å": {"Ca–N": 2.48, "In–In": 3.02}, "neighbours": {"Ca": "1 N at 2.48 Å, 5 In at 3.19 to 3.55 Å and 4 Ca (2 at 3.47 and 2 at 3.54 Å)", "In1": "3 In at 3.04 Å and 6 Ca (3 at 3.32 and 3 at 3.33 Å)", "In2": "4 In (2 at 3.02 and 2 at 3.04 Å) and 6 Ca (2 at 3.19, 2 at 3.39 and 2 at 3.55 Å)", "N": "6 Ca at 2.48 Å [NCa₆ octahedron]"}, "lowest_mixture_of_other_formulas": [{"formula": "Ca4In2N", "space_group": "I4_1/amd", "share_of_atoms": 0.583, "formation_energy_eV_per_atom": -0.797, "structure_is_from": "the Materials Project"}, {"formula": "CaIn2", "space_group": "P6_3/mmc", "share_of_atoms": 0.25, "formation_energy_eV_per_atom": -0.594, "structure_is_from": "the Materials Project"}, {"formula": "CaIn", "space_group": "I4/mmm", "share_of_atoms": 0.167, "formation_energy_eV_per_atom": -0.586, "structure_is_from": "the Materials Project"}], "energy_above_that_mixture_meV_per_atom": 57}, "notes_on_the_results": {"notes": ["The relaxed crystal is itself among the listed phases, one built by analogy with a form of Ba₆In₅N.", "No moments survive from a start with parallel spins."]}, "run_times": {"relaxation_and_ground_state": ["The learned potential PET-MAD, first guess at the structure, which DFT may not use (24 atoms): 8 s on 4 vCPUs (AMD EPYC).", "r²SCAN single point, 2 runs (24 atoms): 20 s (50 k-points, light settings) and 34 s (16 k-points, spin-polarised) on 4 vCPUs (Intel Xeon).", "r²SCAN single point, 2 runs (24 atoms): 7 s (50 k-points, spin-polarised, light settings) and 10 s (196 k-points) on 16 vCPUs (AMD EPYC).", "r²SCAN relaxation (24 atoms, 64 k-points, 5 steps): 11 s on 16 vCPUs (AMD EPYC).", "r²SCAN single point with band energies (24 atoms, 81 k-points, bands at 48 k-points): 32 s on 16 vCPUs (Intel Xeon).", "Together these used 20 vCPU-minutes."]}}